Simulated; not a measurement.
{"formula": "Ti3Pd4Cu2", "space_group": "C2/c", "property": "orbital make-up of the electronic states", "method": {"name": "r²SCAN, with Löwdin's projections of the states", "program": "our DFT code", "known_error": "In our tests on 61 crystals, our DFT code and VASP agreed within 0.05 eV on a centre and 1 point on a share nine times in ten, but another choice of orbitals often changes a share by 10 to 60% of itself, and typically moves a centre by 0.1 eV, or by 0.3 for an early metal's d and 0.7 for a metal's p."}, "notes": ["Our DFT code projects the states on free atoms' orbitals, made orthogonal by Löwdin's method, and our own script averages over energy, so counts and shares are approximate.", "A shell's centre is the mean energy of the middle 80% of its filled states, over all its element's atoms, and its marks are the means around their 10% and 90% points. Its count includes its share of the bonds, so a formally empty shell has one too.", "Energies are from the Fermi level, and states are counted down to −12 eV, or −17 for Ti 3d. A shell may have gaps between its marks, so its centre is a mean and needn't be a level. Weight in a distant band can pull a mark far out, and the centre too.", "Densities of states are of both spins, and are converged to about 5%, except beside narrow peaks and in dips. Those at the Fermi level are averaged over about 0.1 eV, so beside a steep edge they take in its tail.", "The rest of the states lies in shells that aren't named, such as most elements' outer s, or in no orbital, as between the atoms. Most metals' empty p shells aren't projected on, so their neighbours' counts and shares take in part of that weight."], "structure": {"cell": {"a": 12.508, "b": 9.121, "c": 4.642, "beta": 99.62}, "sites": [["Ti", "4e", 0, 0.1267, 0.25], ["Ti", "8f", 0.1705, 0.376, 0.0792], ["Pd", "8f", 0.0603, 0.373, 0.5313], ["Pd", "8f", 0.2113, 0.1209, 0.3636], ["Cu", "8f", 0.1031, 0.1265, 0.8087]], "relaxed_in": "r²SCAN", "starting_structure": "a calculated one from the Alexandria database"}, "values": {"filled_shells": {"Ti 3d": {"electrons_per_atom": 2.8, "centre_eV": -2.35, "lower_mark_eV": -5.1, "upper_mark_eV": -0.3}, "Pd 4d": {"electrons_per_atom": 9.2, "centre_eV": -3.86, "lower_mark_eV": -5.3, "upper_mark_eV": -2.1}, "Cu 3d": {"electrons_per_atom": 9.7, "centre_eV": -3.42, "lower_mark_eV": -4.7, "upper_mark_eV": -2.3}}, "states_at_the_fermi_level_per_eV_per_atom": 0.52, "mean_states_per_eV_per_atom_in_ranges_from_the_fermi_level": {"−1.5 to 0 eV": 0.49, "−0.3 to 0 eV": 0.51, "0 to 0.3 eV": 0.79, "0 to 1.5 eV": 1.14}, "shares_at_the_fermi_level_percent": {"Ti 3d": 67, "Pd 4d": 12, "Cu 3d": 4, "the rest": 18}, "states_at_the_fermi_level_per_eV_per_atom_of_its_element": {"Ti 3d": 1.05, "Pd 4d": 0.14, "Cu 3d": 0.087}}, "ground_state": {"method": "r²SCAN", "program": "our DFT code", "energy_above_hull_meV_per_atom": 54, "magnetic_order": "none"}, "notes_on_the_results": {"notes": ["Within 1.5 eV of the Fermi level the density of states, per eV and atom and averaged over about 0.1 eV, is highest (1.55) at +1.20 eV. Within 1.5 eV of the Fermi level it is lowest (0.40) at −0.55 eV."]}, "run_times": {"this_property": ["Our DFT code, r²SCAN single point with density of states (18 atoms, 200 k-points, 1,134-point k-mesh for the density of states): 53 s on 16 vCPUs (AMD EPYC)."]}}